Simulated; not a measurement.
{"formula": "Mg3Pd6Pt", "space_group": "P2_1/m", "property": "electric field gradients and quadrupole couplings", "method": {"name": "r²SCAN", "program": "our DFT code", "known_error": "These runs use's own PAW data, which differ from the ground state's."}, "notes": ["The gradients are for atoms at rest. Vzz is the tensor's principal value of largest size. A coupling is the size of eQVzz/h, for the isotope's tabulated quadrupole moment Q (Stone, IAEA, INDC(NDS)-0833, 2021). A site's number counts its element's sites in the structure's order.", "Spin–orbit coupling is left out, which can move the gradients at and beside Pt. In our tests it moved some heavy elements' by next to nothing, and Bi's in Bi₂Se₃ by over half.", "We haven't compared a gradient at Pt with measurement, so the known error doesn't cover it."], "caution": "Some of these results are doubtful; see the notes after them.", "structure": {"cell": {"a": 7.433, "b": 4.547, "c": 9.767, "beta": 110.9}, "sites": [["Mg", "2e", 0.0751, 0.25, 0.2277], ["Mg", "2e", 0.3012, 0.25, 0.0216], ["Mg", "2e", 0.681, 0.25, 0.6161], ["Pd", "2e", 0.0988, 0.25, 0.7294], ["Pd", "2e", 0.2963, 0.25, 0.5351], ["Pd", "2e", 0.4813, 0.25, 0.323], ["Pd", "2e", 0.503, 0.25, 0.8346], ["Pd", "2e", 0.6955, 0.25, 0.1353], ["Pd", "2e", 0.8938, 0.25, 0.924], ["Pt", "2e", 0.9007, 0.25, 0.4348]], "relaxed_in": "r²SCAN", "starting_structure": "a calculated one from the Alexandria database"}, "values": {"sites": {"Mg1": {"Vzz_1e21_V_per_m2": -0.4, "asymmetry": 0.4, "isotope": "25Mg", "quadrupole_coupling_size_MHz": 1.94, "highest_NQR_line_MHz": 0.566}, "Mg2": {"Vzz_1e21_V_per_m2": 0.35, "asymmetry": 0.51, "isotope": "25Mg", "quadrupole_coupling_size_MHz": 1.69, "highest_NQR_line_MHz": 0.483}, "Mg3": {"Vzz_1e21_V_per_m2": -0.29, "asymmetry": 0.2, "isotope": "25Mg", "quadrupole_coupling_size_MHz": 1.39, "highest_NQR_line_MHz": 0.414}, "Pd1": {"Vzz_1e21_V_per_m2": 2.92, "asymmetry": 0.45, "isotope": "105Pd", "quadrupole_coupling_size_MHz": 46.6, "highest_NQR_line_MHz": 13.5}, "Pd2": {"Vzz_1e21_V_per_m2": -2.87, "asymmetry": 0.83, "isotope": "105Pd", "quadrupole_coupling_size_MHz": 45.7, "highest_NQR_line_MHz": 12.4}, "Pd3": {"Vzz_1e21_V_per_m2": 3.26, "asymmetry": 0.67, "isotope": "105Pd", "quadrupole_coupling_size_MHz": 52.0, "highest_NQR_line_MHz": 14.5}, "Pd4": {"Vzz_1e21_V_per_m2": null}, "Pd5": {"Vzz_1e21_V_per_m2": -2.56, "asymmetry": 1.0, "isotope": "105Pd", "quadrupole_coupling_size_MHz": 40.8, "highest_NQR_line_MHz": 10.8}, "Pd6": {"Vzz_1e21_V_per_m2": -5.11, "asymmetry": 0.11, "isotope": "105Pd", "quadrupole_coupling_size_MHz": 81.5, "highest_NQR_line_MHz": 24.4}, "Pt": {"Vzz_1e21_V_per_m2": -4.22, "asymmetry": 0.43, "Vzz_axis": "along b"}}}, "ground_state": {"method": "r²SCAN", "program": "our DFT code", "energy_above_hull_meV_per_atom": 52, "magnetic_order": "none"}, "notes_on_the_results": {"notes": ["In 10²¹ V/m², Vzz comes out as +0.35 (asymmetry 0.20) at Pd4. That isn't given as a value, since it changes much with the k-points.", "At Pt, a coarser mesh of k-points changes the gradient by 5%.", "By Löwdin's projections in our DFT code, Pt's d orbitals hold 9.15 electrons, and dxy + dx²−y² − (dxz + dyz)/2 − dz² is +0.06, with z along the axis of Vzz. These counts move charge from anions to cations, so they compare only between sites with like neighbours, and to about 0.03 electron. A positive imbalance makes Vzz more positive, but uneven p orbitals, which aren't counted, often outweigh it.", "The gradient at Pd1, Pd2, Pd3, Pd5, Pd6 and Pt is what is left of large parts that cancel. In our repeats of gradients over 0.3 × 10²¹ V/m² that passed our other checks, our DFT code's and VASP's sizes differed by over a quarter at 3 of 36 sites of Pd.", "At Mg1, Mg2, Mg3, Pd1, Pd2, Pd3, Pd5 and Pd6, a coarser mesh of k-points may change the gradient by up to a quarter, or by 0.04 × 10²¹ V/m² where it is small.", "Where the asymmetry is near 1, Vzz's sign and axis say little."]}, "run_times": {"this_property": ["Our DFT code, r²SCAN single point with electric field gradients (20 atoms, 630 k-points): 2.1 min on 16 vCPUs (Intel Xeon).", "Our DFT code, r²SCAN single point with electric field gradients on a coarser k-mesh as a check (20 atoms, 288 k-points): 92 s on 4 vCPUs (Intel Xeon).", "Our DFT code, r²SCAN single point (20 atoms, 288 k-points): 63 s on 16 vCPUs (Intel Xeon).", "Together these used 57 vCPU-minutes."]}}